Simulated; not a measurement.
{"series": "Zr(CH3)2Cp2* → Zr(CH3)2(Cp)* + (Cp)* (Cp is cyclopentadienyl, C5H5), on the clean faces of conductors", "what_changes": "the face", "about": "These values are gathered from the members' own records, and the series may have further members that aren't given here. A pair of members is compared in the methods that have both. The methods disagree on it if two put it in opposite orders, each by more than any stated margin, and it's otherwise too close to tell if one is within that margin. Signs are counted likewise. A percentage is null where the mean size is within the margin. Agreement between methods doesn't show that they're right.", "quantities": [{"quantity": "the reaction's energy, in eV", "methods_and_checks": ["Plane-wave PAW DFT. rev-vdW-DF2 made the structures and vibrations, from starts that learned potentials proposed, and r²SCAN+rVV10, optB88-vdW and RPBE are single points on those structures. optB88-vdW is close kin to rev-vdW-DF2, so their agreement shows little, and RPBE has no dispersion, so it binds large fragments too weakly. A star marks what is adsorbed. Each fragment is alone in its cell on a clean face, where a film that grows is crowded and rough. Energies are electronic, with no zero-point energy unless they say so. Against 9 binding energies of H, O and small molecules on Ru, Rh and Ir, derived from measurements, the mean absolute error was 0.33 eV (29% of the mean size) in rev-vdW-DF2, 0.49 (43%) in r²SCAN+rVV10, 0.33 (29%) in optB88-vdW and 0.29 (25%) in RPBE. In rev-vdW-DF2, all of them were too strong. RPBE's error is mostly that of NH₃ and two alkanes, which it binds too weakly or not at all. In rev-vdW-DF2, 7 differences between them of over 0.2 eV (0.61 on average) were 25% off, and 100% had the right sign. So rev-vdW-DF2 missed our pass mark (0.2 eV and 25%, with differences under 50% off and 85% right in sign). Trends between faces are barely tested. No measured case had a halogen, a precursor or a large ligand, or was on Mo or a compound. In all 26 whole reactions that were checked against tabulated enthalpies (of metal halides, carbonyls and RuO₄), all four methods put the way from the gaseous precursor to the film too far uphill, by a mean 1.6 to 1.9 eV a molecule (47% to 57% of the mean size). Their spread doesn't show this error, and how it's shared among the steps is unknown."], "members": [{"member": "D0₂₃-ZrAl₃(110)", "note": "Zr(CH3)2Cp2* is taken as it lands from the gas, with no full bond from its Zr to the slab. A form with one may be much lower, and may be the one in which it lands on another face.", "rev-vdW-DF2": -0.79, "r²SCAN+rVV10": -0.76, "optB88-vdW": -0.67, "RPBE": -0.3}, {"member": "ZrSi₂(021)", "note": "Zr(CH3)2Cp2* is taken as it lands from the gas, with no full bond from its Zr to the slab. A form with one may be much lower, and may be the one in which it lands on another face.", "rev-vdW-DF2": -0.3, "r²SCAN+rVV10": -0.3, "optB88-vdW": -0.22, "RPBE": 0.25}]}, {"quantity": "the barrier, as the rise from the reactants to the highest of them, the top and the products, in eV"}]}